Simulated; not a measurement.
{"series": "GaN with n Ca on cation sites and n Sn on cation sites, in a cell of 48 formula units, stress-free", "what_changes": "the number n", "about": "These values are gathered from the members' own records, and the series may have further members that aren't given here. A pair of members is compared in the methods that have both. The methods disagree on it if two put it in opposite orders, each by more than any stated margin, and it's otherwise too close to tell if one is within that margin. Signs are counted likewise. A percentage is null where the mean size is within the margin. Agreement between methods doesn't show that they're right.", "quantities": [{"quantity": "the rock salt phase's energy over the wurtzite phase's, in meV per formula unit", "methods_and_checks": ["DFT, from structures that the learned potential PET-MAD proposed. Each semilocal functional has its own relaxations, and any other method is a single point on those of r²SCAN+rVV10. Rock salt's cations are always quasi-random. The nearest checks against measurements follow, for r²SCAN+rVV10. The dopant's share past which rock salt is lower than wurtzite, against where it first appears in films: 33% off on 4 values (mark 25%). This missed our marks. It's 49% against 35 to 40% in AlScN, 37% against 58% in ZnMgO, and 19% against 30% in AlCrN."], "members": [{"member": "n = 0 (Ga48N48)", "r²SCAN+rVV10": 891.3, "r²SCAN": 947.1, "PBEsol": 860.5, "LDA": 880.6, "HSE06": 955.1, "RPA@r²SCAN": 882.7}, {"member": "n = 2 (Ga44Ca2Sn2N48)", "r²SCAN+rVV10": 781.3, "r²SCAN": 836.8, "PBEsol": 750.2, "LDA": 764.7, "HSE06": 851.0}, {"member": "n = 4 (Ga40Ca4Sn4N48)", "note": "Its own record lists a doubt. In r²SCAN, the rock salt phase distorted past our own limit of 0.40 Å rms. In PBEsol, the rock salt phase distorted past our own limit of 0.40 Å rms.", "r²SCAN+rVV10": 657.3, "LDA": 636.0, "HSE06": 730.0}, {"member": "n = 6 (Ga36Ca6Sn6N48)", "note": "Its own record lists a doubt. In r²SCAN, the rock salt phase distorted past our own limit of 0.40 Å rms.", "r²SCAN+rVV10": 558.0, "PBEsol": 529.1, "LDA": 536.1, "HSE06": 624.5}, {"member": "n = 8 (Ga32Ca8Sn8N48)", "note": "Its own record lists a doubt. In r²SCAN, the rock salt phase distorted past our own limit of 0.40 Å rms.", "r²SCAN+rVV10": 453.3, "PBEsol": 430.5, "LDA": 435.5, "HSE06": 515.1}, {"member": "n = 12 (Ga24Ca12Sn12N48)", "r²SCAN+rVV10": 242.8, "r²SCAN": 288.6, "PBEsol": 236.0, "LDA": 225.9, "HSE06": 320.1}], "agreement": {"margin": 2.0, "all methods": {"on_each_member's_sign": {"agree": 6, "disagree": 0}, "on_each_pair's_order": {"agree": 15, "disagree": 0}}, "LDA against r²SCAN+rVV10": {"on_each_member's_sign": {"agree": 6, "disagree": 0}, "on_each_pair's_order": {"agree": 15, "disagree": 0}, "mean_difference": -17.5, "mean_absolute_difference_as_percent_of_the_mean_size": 2.9, "mean_absolute_difference_in_changes_between_members_as_percent_of_their_mean_size": 1.6}, "HSE06 against r²SCAN+rVV10": {"on_each_member's_sign": {"agree": 6, "disagree": 0}, "on_each_pair's_order": {"agree": 15, "disagree": 0}, "mean_difference": 68.6, "mean_absolute_difference_as_percent_of_the_mean_size": 11.5, "mean_absolute_difference_in_changes_between_members_as_percent_of_their_mean_size": 2.5}, "PBEsol against r²SCAN+rVV10": {"on_each_member's_sign": {"agree": 5, "disagree": 0}, "on_each_pair's_order": {"agree": 10, "disagree": 0}, "mean_difference": -24.1, "mean_absolute_difference_as_percent_of_the_mean_size": 4.1, "mean_absolute_difference_in_changes_between_members_as_percent_of_their_mean_size": 3.5}, "r²SCAN against r²SCAN+rVV10": {"on_each_member's_sign": {"agree": 3, "disagree": 0}, "on_each_pair's_order": {"agree": 3, "disagree": 0}, "mean_difference": 52.4, "mean_absolute_difference_as_percent_of_the_mean_size": 8.2, "mean_absolute_difference_in_changes_between_members_as_percent_of_their_mean_size": 1.5}}}, {"quantity": "the wurtzite phase's gap, in eV", "methods_and_checks": ["DFT, from structures that the learned potential PET-MAD proposed. Each semilocal functional has its own relaxations, and any other method is a single point on those of r²SCAN+rVV10. The gap counts a defect's level. The nearest checks against measurements follow. The HSE06 gap, against AlScN, AlBN, AlYN and ZnMgO films: 12% off on 13 values (mark 10%); the changes are 39% off; 7 of 8 go the right way. This missed our marks."], "members": [{"member": "n = 0 (Ga48N48)", "r²SCAN+rVV10": 2.37, "r²SCAN": 2.36, "PBEsol": 1.89, "LDA": 2.13, "HSE06": 3.26, "G₀W₀@r²SCAN": 3.6}, {"member": "n = 2 (Ga44Ca2Sn2N48)", "r²SCAN+rVV10": 2.02, "r²SCAN": 2.01, "PBEsol": 1.56, "LDA": 1.77, "HSE06": 2.92}, {"member": "n = 4 (Ga40Ca4Sn4N48)", "r²SCAN+rVV10": 1.53, "r²SCAN": 1.53, "PBEsol": 1.12, "LDA": 1.28, "HSE06": 2.42}, {"member": "n = 6 (Ga36Ca6Sn6N48)", "r²SCAN+rVV10": 0.83, "r²SCAN": 0.83, "PBEsol": 0.47, "LDA": 0.6, "HSE06": 1.65}, {"member": "n = 8 (Ga32Ca8Sn8N48)", "r²SCAN+rVV10": 0.78, "r²SCAN": 0.78, "PBEsol": 0.44, "LDA": 0.57, "HSE06": 1.57}, {"member": "n = 12 (Ga24Ca12Sn12N48)", "r²SCAN+rVV10": 0.36, "r²SCAN": 0.36, "PBEsol": 0.11, "LDA": 0.18, "HSE06": 1.1}], "agreement": {"margin": 0.03, "all methods": {"on_each_member's_sign": {"agree": 6, "disagree": 0}, "on_each_pair's_order": {"agree": 14, "disagree": 0, "too_close_to_tell": 1}}, "r²SCAN against r²SCAN+rVV10": {"on_each_member's_sign": {"agree": 6, "disagree": 0}, "on_each_pair's_order": {"agree": 15, "disagree": 0}, "mean_difference": -0.00333, "mean_absolute_difference_as_percent_of_the_mean_size": 0.3, "mean_absolute_difference_in_changes_between_members_as_percent_of_their_mean_size": 0.6}, "PBEsol against r²SCAN+rVV10": {"on_each_member's_sign": {"agree": 6, "disagree": 0}, "on_each_pair's_order": {"agree": 14, "disagree": 0, "too_close_to_tell": 1}, "mean_difference": -0.383, "mean_absolute_difference_as_percent_of_the_mean_size": 29.2, "mean_absolute_difference_in_changes_between_members_as_percent_of_their_mean_size": 10.8}, "LDA against r²SCAN+rVV10": {"on_each_member's_sign": {"agree": 6, "disagree": 0}, "on_each_pair's_order": {"agree": 14, "disagree": 0, "too_close_to_tell": 1}, "mean_difference": -0.227, "mean_absolute_difference_as_percent_of_the_mean_size": 17.2, "mean_absolute_difference_in_changes_between_members_as_percent_of_their_mean_size": 3.3}, "HSE06 against r²SCAN+rVV10": {"on_each_member's_sign": {"agree": 6, "disagree": 0}, "on_each_pair's_order": {"agree": 15, "disagree": 0}, "mean_difference": 0.838, "mean_absolute_difference_as_percent_of_the_mean_size": 63.8, "mean_absolute_difference_in_changes_between_members_as_percent_of_their_mean_size": 8.1}}}, {"quantity": "the barrier to uniform reversal by the layered hexagonal structure, in meV per formula unit", "methods_and_checks": ["DFT, from structures that the learned potential PET-MAD proposed. Each semilocal functional has its own relaxations, and any other method is a single point on those of r²SCAN+rVV10. A barrier is its top over the starting state, so it leaves out the larger climb from any lower structure on the way. Barriers have no measured values. The nearest checks against measurements follow, for r²SCAN+rVV10. The steepest slope of a uniform reversal's energy against its polarisation, in stress-free cells, against alloy films' coercive fields: 4.0 times as large on 9 values (mark 50%). This missed our marks. In clamped AlScN it's 6 times. Films switch by nuclei and moving walls. That slope's relative changes, against those of coercive fields: the changes are 39% off; 12 of 14 go the right way. This met our marks."], "members": [{"member": "n = 0 (Ga48N48)", "r²SCAN+rVV10": 490.2, "r²SCAN": 495.4, "PBEsol": 468.1, "LDA": 487.0, "HSE06": 489.7, "RPA@r²SCAN": 488.3}, {"member": "n = 2 (Ga44Ca2Sn2N48)", "r²SCAN+rVV10": 441.1, "r²SCAN": 447.8, "PBEsol": 419.6, "LDA": 434.9, "HSE06": 445.1}, {"member": "n = 4 (Ga40Ca4Sn4N48)", "r²SCAN+rVV10": 388.8, "r²SCAN": 397.0, "PBEsol": 367.6, "LDA": 378.8, "HSE06": 396.4}, {"member": "n = 6 (Ga36Ca6Sn6N48)", "r²SCAN+rVV10": 345.4, "r²SCAN": 354.7, "PBEsol": 325.9, "LDA": 334.2, "HSE06": 356.4}, {"member": "n = 8 (Ga32Ca8Sn8N48)", "r²SCAN+rVV10": 316.0, "r²SCAN": 325.8, "PBEsol": 295.5, "LDA": 301.0, "HSE06": 330.8}, {"member": "n = 12 (Ga24Ca12Sn12N48)", "r²SCAN+rVV10": 230.8, "r²SCAN": 242.3, "PBEsol": 213.9, "LDA": 213.8, "HSE06": 250.3}], "agreement": {"margin": 2.0, "all methods": {"on_each_member's_sign": {"agree": 6, "disagree": 0}, "on_each_pair's_order": {"agree": 15, "disagree": 0}}, "r²SCAN against r²SCAN+rVV10": {"on_each_member's_sign": {"agree": 6, "disagree": 0}, "on_each_pair's_order": {"agree": 15, "disagree": 0}, "mean_difference": 8.45, "mean_absolute_difference_as_percent_of_the_mean_size": 2.3, "mean_absolute_difference_in_changes_between_members_as_percent_of_their_mean_size": 2.4}, "PBEsol against r²SCAN+rVV10": {"on_each_member's_sign": {"agree": 6, "disagree": 0}, "on_each_pair's_order": {"agree": 15, "disagree": 0}, "mean_difference": -20.3, "mean_absolute_difference_as_percent_of_the_mean_size": 5.5, "mean_absolute_difference_in_changes_between_members_as_percent_of_their_mean_size": 1.9}, "LDA against r²SCAN+rVV10": {"on_each_member's_sign": {"agree": 6, "disagree": 0}, "on_each_pair's_order": {"agree": 15, "disagree": 0}, "mean_difference": -10.4, "mean_absolute_difference_as_percent_of_the_mean_size": 2.8, "mean_absolute_difference_in_changes_between_members_as_percent_of_their_mean_size": 5.6}, "HSE06 against r²SCAN+rVV10": {"on_each_member's_sign": {"agree": 6, "disagree": 0}, "on_each_pair's_order": {"agree": 15, "disagree": 0}, "mean_difference": 9.4, "mean_absolute_difference_as_percent_of_the_mean_size": 2.6, "mean_absolute_difference_in_changes_between_members_as_percent_of_their_mean_size": 7.9}}}, {"quantity": "the barrier on the lowest free path found, in meV per formula unit", "methods_and_checks": ["DFT, from structures that the learned potential PET-MAD proposed. Each semilocal functional has its own relaxations, and any other method is a single point on those of r²SCAN+rVV10. A barrier is its top over the starting state, so it leaves out the larger climb from any lower structure on the way. On a free path the rows of atoms needn't reverse in step, so its barrier depends on the cell's size. The main method is r²SCAN+rVV10. The other methods have only the saddle that is highest in the main one. Barriers have no measured values. The nearest checks against measurements follow, for r²SCAN+rVV10. The steepest slope of a uniform reversal's energy against its polarisation, in stress-free cells, against alloy films' coercive fields: 4.0 times as large on 9 values (mark 50%). This missed our marks. In clamped AlScN it's 6 times. Films switch by nuclei and moving walls. That slope's relative changes, against those of coercive fields: the changes are 39% off; 12 of 14 go the right way. This met our marks."], "members": [{"member": "n = 0 (Ga48N48)", "r²SCAN+rVV10": 126.2, "r²SCAN": 120.0, "PBEsol": 118.5, "LDA": 126.6, "HSE06": 116.4}, {"member": "n = 2 (Ga44Ca2Sn2N48)", "r²SCAN+rVV10": 108.8, "r²SCAN": 102.7, "PBEsol": 102.0, "LDA": 109.3, "HSE06": 99.5}, {"member": "n = 4 (Ga40Ca4Sn4N48)", "r²SCAN+rVV10": 97.6, "r²SCAN": 92.8, "PBEsol": 91.7, "LDA": 97.8, "HSE06": 89.7}, {"member": "n = 6 (Ga36Ca6Sn6N48)", "r²SCAN+rVV10": 83.1, "r²SCAN": 79.6, "PBEsol": 77.4, "LDA": 81.8, "HSE06": 78.7}, {"member": "n = 8 (Ga32Ca8Sn8N48)", "r²SCAN+rVV10": 80.5, "r²SCAN": 77.1, "PBEsol": 75.6, "LDA": 79.2, "HSE06": 75.6}, {"member": "n = 12 (Ga24Ca12Sn12N48)", "r²SCAN+rVV10": 66.7, "r²SCAN": 64.3, "PBEsol": 63.9, "LDA": 66.4, "HSE06": 62.8}], "agreement": {"margin": 2.0, "all methods": {"on_each_member's_sign": {"agree": 6, "disagree": 0}, "on_each_pair's_order": {"agree": 14, "disagree": 0, "too_close_to_tell": 1}}, "r²SCAN against r²SCAN+rVV10": {"on_each_member's_sign": {"agree": 6, "disagree": 0}, "on_each_pair's_order": {"agree": 15, "disagree": 0}, "mean_difference": -4.4, "mean_absolute_difference_as_percent_of_the_mean_size": 4.7, "mean_absolute_difference_in_changes_between_members_as_percent_of_their_mean_size": 7.2}, "PBEsol against r²SCAN+rVV10": {"on_each_member's_sign": {"agree": 6, "disagree": 0}, "on_each_pair's_order": {"agree": 14, "disagree": 0, "too_close_to_tell": 1}, "mean_difference": -5.63, "mean_absolute_difference_as_percent_of_the_mean_size": 6.0, "mean_absolute_difference_in_changes_between_members_as_percent_of_their_mean_size": 7.7}, "LDA against r²SCAN+rVV10": {"on_each_member's_sign": {"agree": 6, "disagree": 0}, "on_each_pair's_order": {"agree": 15, "disagree": 0}, "mean_difference": -0.3, "mean_absolute_difference_as_percent_of_the_mean_size": 0.7, "mean_absolute_difference_in_changes_between_members_as_percent_of_their_mean_size": 3.7}, "HSE06 against r²SCAN+rVV10": {"on_each_member's_sign": {"agree": 6, "disagree": 0}, "on_each_pair's_order": {"agree": 15, "disagree": 0}, "mean_difference": -6.7, "mean_absolute_difference_as_percent_of_the_mean_size": 7.1, "mean_absolute_difference_in_changes_between_members_as_percent_of_their_mean_size": 11.9}}}, {"quantity": "the polarisation that reverses by the layered hexagonal structure, in μC/cm²", "methods_and_checks": ["DFT, from structures that the learned potential PET-MAD proposed. Each semilocal functional has its own relaxations, and any other method is a single point on those of r²SCAN+rVV10. The nearest checks against measurements follow, for r²SCAN+rVV10. The polarisation, against the remanent one of AlScN, AlBN, AlYN, AlGdN, GaScN and ZnMgO films: 7% off on 15 values (mark 10%); the changes are 37% off; 6 of 6 go the right way. This met our marks."], "members": [{"member": "n = 0 (Ga48N48)", "r²SCAN+rVV10": 134.2, "r²SCAN": 133.5, "PBEsol": 133.7, "LDA": 136.6}, {"member": "n = 2 (Ga44Ca2Sn2N48)", "r²SCAN+rVV10": 130.4, "r²SCAN": 129.8, "PBEsol": 130.0, "LDA": 132.7}, {"member": "n = 4 (Ga40Ca4Sn4N48)", "r²SCAN+rVV10": 126.3, "r²SCAN": 125.7, "PBEsol": 126.0, "LDA": 128.6}, {"member": "n = 6 (Ga36Ca6Sn6N48)", "r²SCAN+rVV10": 122.4, "r²SCAN": 121.8, "PBEsol": 122.2, "LDA": 124.6}, {"member": "n = 8 (Ga32Ca8Sn8N48)", "r²SCAN+rVV10": 119.7, "r²SCAN": 119.1, "PBEsol": 119.5, "LDA": 121.9}, {"member": "n = 12 (Ga24Ca12Sn12N48)", "r²SCAN+rVV10": 109.3, "r²SCAN": 108.8}], "agreement": {"margin": 0.3, "all methods": {"on_each_member's_sign": {"agree": 6, "disagree": 0}, "on_each_pair's_order": {"agree": 15, "disagree": 0}}, "r²SCAN against r²SCAN+rVV10": {"on_each_member's_sign": {"agree": 6, "disagree": 0}, "on_each_pair's_order": {"agree": 15, "disagree": 0}, "mean_difference": -0.6, "mean_absolute_difference_as_percent_of_the_mean_size": 0.5, "mean_absolute_difference_in_changes_between_members_as_percent_of_their_mean_size": 0.6}, "PBEsol against r²SCAN+rVV10": {"on_each_member's_sign": {"agree": 5, "disagree": 0}, "on_each_pair's_order": {"agree": 10, "disagree": 0}, "mean_difference": -0.32, "mean_absolute_difference_as_percent_of_the_mean_size": 0.3, "mean_absolute_difference_in_changes_between_members_as_percent_of_their_mean_size": 2.2}, "LDA against r²SCAN+rVV10": {"on_each_member's_sign": {"agree": 5, "disagree": 0}, "on_each_pair's_order": {"agree": 10, "disagree": 0}, "mean_difference": 2.28, "mean_absolute_difference_as_percent_of_the_mean_size": 1.8, "mean_absolute_difference_in_changes_between_members_as_percent_of_their_mean_size": 1.4}}}]}